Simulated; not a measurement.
{"step": "CHC* → CH* + C*", "face": "δ-Ni₂Si(100)", "about": "Part of a network of reactions for the thermal atomic layer deposition of Ni2Si on itself. The slab was cut from the crystal at rev-vdW-DF2's lattice (a = 5.016, b = 3.715, c = 7.040 Å), and is 6.9 Å thick, with its lowest 44% of atoms held and Ni outermost. In rev-vdW-DF2 it had the lowest surface energy, by only 1 to 3%, of 57 endings of 9 low-index faces that aren't polar, each in its smallest cell, at chemical potentials midway between those of the film's equilibria with its two neighbouring solids. In rev-vdW-DF2's tests of this slab with Cl, CO and an adatom, a finer k-mesh than the energies' moved an energy of adsorption by up to 0.007 eV (0.5%), a wider cell (where the site was the same) by 0.009 eV (0.7%), and more held layers by 0.07 eV (5.0%), where the percentages are of those energies' mean size. The film is taken to be this form of the crystal, though it may grow in another, or be amorphous.", "method": "Plane-wave PAW DFT in our DFT code. rev-vdW-DF2 made the structures and vibrations, from starts that learned potentials proposed, and r²SCAN+rVV10, optB88-vdW and RPBE are single points on those structures. optB88-vdW is close kin to rev-vdW-DF2, so their agreement shows little, and RPBE has no dispersion, so it binds large fragments too weakly. A star marks what is adsorbed. Each fragment is alone in its cell on a clean face, where a film that grows is crowded and rough. Energies are electronic, with no zero-point energy unless they say so. The slab is Ni48Si24, with its lowest 32 atoms held, in a cell of 1.05 nm² by 22.5 Å, with a dipole correction. Its k-mesh is 2×2 shifted for structures and 3×3 for energies, which are extrapolated from a Gaussian smearing of 0.2 eV. Each energy had a search for lower electronic states. rev-vdW-DF2's also tested for a magnet, and the other methods have spin only where it found one. Wavenumbers are with the slab held still, so by the reduced mass the stretch of a bond to one of its atoms is too low, by up to about half where that atom is much the lighter. Reactants and products are each at their lowest found, and apart, from runs that aren't among those timed here. Atoms count as bonded within 1.22 times the sum of their covalent radii plus 0.1 Å, and hollows of different stacking aren't told apart.", "search": "The learned potential PET-MAD began 18 scans and 40 guesses with the bonds half made, and refined the lowest, which it also tried at 24 other places. Another learned potential climbed from 32 copies of the lowest tops. DFT tried 2 of the lowest paths, and a lower one may exist. Moves between sites and conformers are taken to be faster than the step. One calculator jumped between all these structures, which is the likely cause of any warning on its trajectory's energy.", "known_errors": ["Against 15 barriers of small molecules on Ru, Rh, Ir and NiAl, derived from measurements (three are those of functionals that match molecular beams, one of them RPBE), the mean absolute error was 0.41 eV (46% of the mean size) in rev-vdW-DF2, 0.50 (55%) in r²SCAN+rVV10, 0.35 (39%) in optB88-vdW and 0.16 (18%) in RPBE. On average rev-vdW-DF2 put the 7 from the gas 0.56 eV (77%) too low, the 5 splittings on the surface 0.29 eV (31%) too low and the 3 recombinations 0.28 eV (22%) too high. In rev-vdW-DF2, 29 differences between them of over 0.2 eV (0.87 on average) were 58% off, and 86% had the right sign. So rev-vdW-DF2 missed our pass mark (0.2 eV and 25%, with differences under 50% off and 85% right in sign). RPBE met it. Trends between faces are barely tested. No measured case had a halogen, a precursor or a large ligand, or was on Mo or a silicide.", "A random 162 steps were searched again on PET-MAD alone, about three times as hard and from another seed. In rev-vdW-DF2 its top was over 0.1 eV lower (about 14% of a typical barrier) in 24, and that much higher in 11. Only 10 of the lower ones were converged saddles that lead to the products, and those were at most 0.5 eV lower.", "As a test of the program alone, VASP made r²SCAN+rVV10 single points on the same structures for 1099 steps of smaller fragments without spin. Its barriers differed from our DFT code's by a mean 0.004 eV (0.6% of their mean size), and by at most 0.03."], "outcome": "The top is a saddle that was converged on DFT's forces, with a negative curvature along its mode. DFT relaxations from its two sides gave the structures before and after it. Those could stop at 0.05 eV/Å, so either may be a shelf and no true minimum.", "top_above_the_reactants_eV": {"rev-vdW-DF2": 1.84, "r²SCAN+rVV10": 1.79, "optB88-vdW": 2.02, "RPBE": 2.0, "range": "0.23 eV, 12% of their mean size (0.23 eV without RPBE)"}, "reaction_energy_eV": {"rev-vdW-DF2": 0.79, "r²SCAN+rVV10": 0.68, "optB88-vdW": 0.89, "RPBE": 1.0, "range": "0.32 eV, 38% of their mean size (0.21 eV without RPBE)", "signs": "agree"}, "rates": {"about": "By transition-state theory, at kT/h over the highest in free energy of the top and the two sides, with no tunnelling, diffusion or count of equivalent paths. Where two fragments meet, a constant is per site, and is to be multiplied by both coverages. The adsorbate's atoms vibrate harmonically on a rigid slab, with imaginary modes and those under 50 cm⁻¹ raised to that, which understates the entropy of what is loosely bound.", "°C": [200, 300, 400], "forward": {"rev-vdW-DF2_zero_point_change_to_the_top_eV": -0.06, "rev-vdW-DF2_prefactor_over_the_top_at_300_°C_per_s": "2.0e+12", "log10_rate_constant_per_s": {"rev-vdW-DF2": [-6.7, -3.3, -1.0], "r²SCAN+rVV10": [-6.2, -2.9, -0.6], "optB88-vdW": [-8.6, -4.9, -2.3], "RPBE": [-8.4, -4.8, -2.2], "range": [2.4, 2.0, 1.7], "range_without_RPBE": [2.4, 2.0, 1.7]}}, "backward": {"rev-vdW-DF2_zero_point_change_to_the_top_eV": -0.06, "rev-vdW-DF2_prefactor_over_the_top_at_300_°C_per_s": "1.4e+13", "log10_rate_constant_per_s": {"rev-vdW-DF2": [2.6, 4.5, 5.8], "r²SCAN+rVV10": [1.9, 3.9, 5.3], "optB88-vdW": [1.8, 3.8, 5.3], "RPBE": [3.1, 4.9, 6.2], "range": [1.3, 1.1, 0.9], "range_without_RPBE": [0.8, 0.7, 0.5]}}}, "in_rev-vdW-DF2": {"apart": {"CHC*": "C to 2 Ni; C to 1 Ni", "CH*": "C to 3 Ni and 1 Si", "C*": "C to 3 Ni and 1 Si"}, "along_the_path": {"before": {"eV_against_the_top_on_the_structures_mesh": -1.54, "parting_C1–C2_Å": 1.38, "bonded": "C to 3 Ni and 1 Si; C to 2 Ni and 1 Si"}, "top": {"eV_against_the_top_on_the_structures_mesh": 0.0, "parting_C1–C2_Å": 2.15, "bonded": "C to 3 Ni and 1 Si; C to 2 Ni and 1 Si"}, "after": {"eV_against_the_top_on_the_structures_mesh": -0.38, "parting_C1–C2_Å": 3.12, "bonded": "C to 3 Ni and 1 Si (×2)"}}, "at_the_top": {"bonds_to_the_slab_Å": {"C1–Ni(s)": [1.82, 1.82, 2.08], "C1–Si(s)": [2.11], "C2–Si(s)": [1.92], "C2–Ni(s)": [1.95, 1.95]}, "own_bonds_Å": {"C2–H3": 1.1}, "bader_charge_e": -1.52, "bader_charges_e": {"C1": -0.75, "C2": -0.89, "H3": 0.13}, "work_function_eV": {"clean": 4.95, "with_it": 4.95}, "d_band_centre_of_the_bonded_atoms_when_clean_eV": -1.57, "largest_move_of_a_slab_atom_Å": 0.74, "wavenumbers_cm-1": "300i 225 392 402 522 611 671 701 3043", "structure_Å": "C1 0.00 0.00 0.42; C2 1.47 1.55 0.25; H3 1.69 1.78 1.31; Ni(s) -0.82 -0.87 -1.28; Si(s) 0.77 0.82 -1.37; Ni(s) 1.17 -1.35 0.05; Ni(s) -1.41 1.09 0.05; Ni(s) 0.35 2.94 -0.53; Ni(s) 2.92 0.51 -0.53"}}, "run_times": ["a search for a fragment's poses with the learned potential PET-MAD (75 atoms): 108 s on 16 vCPUs (AMD EPYC).", "a search for a step's saddles with the learned potential PET-MAD (75 atoms): 647 s on 16 vCPUs (AMD EPYC).", "rev-vdW-DF2 search for a saddle and its ends in our DFT code, with the learned potential PET-MAD choosing the steps (75 atoms): 542 s on 16 vCPUs (AMD EPYC).", "rev-vdW-DF2 relaxation of a slab in our DFT code (72 atoms): 23 s on 16 vCPUs (AMD EPYC).", "rev-vdW-DF2 single point on a slab in our DFT code, with a search for lower electronic states, 3 runs (72 to 75 atoms): 21 to 210 s each on 16 vCPUs (AMD EPYC).", "r²SCAN+rVV10 single point on a slab in our DFT code, with a search for lower electronic states, 2 runs (72 to 75 atoms): 89 to 149 s each on 16 vCPUs (AMD EPYC).", "optB88-vdW single point on a slab in our DFT code, with a search for lower electronic states, 2 runs (72 to 75 atoms): 32 to 61 s each on 16 vCPUs (AMD EPYC).", "RPBE single point on a slab in our DFT code, with a search for lower electronic states, 2 runs (72 to 75 atoms): 26 to 32 s each on 16 vCPUs (AMD EPYC).", "searches for saddles and their ends with a learned potential, and not DFT (75 atoms): 22 s on one shared H100.", "rev-vdW-DF2 force constants of an adsorbate by finite differences in our DFT code (75 atoms): 337 s on 16 vCPUs (AMD EPYC)."]}